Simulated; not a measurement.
{"formula": "Ag2Ga2TeS3", "space_group": "C2", "property": "lattice thermal conductivity", "of": {"temperature_K": 300}, "method": {"name": "the phonons' Boltzmann equation with three-phonon, four-phonon and isotope scattering, and wave-like tunnelling between branches, on forces from r²SCAN", "program": "The DFT code, phono3py 4.13 and FourPhonon 1.3, with our own scripts for the force constants", "known_error": "In our test of r²SCAN near 300 K on 7 crystals with such strongly damped phonons, it was typically a factor of 1.4 from the measured value, and mostly too low."}, "notes": ["Te and S are ordered here on sites with like surroundings, over which a real sample may mix them at random. The conductivity is the ordered model's. Scattering by disorder is left out, so the disordered alloy's may be several times lower, above all where it mixes unlike masses.", "The conductivity is a mean over directions, for the perfect lattice as it is at 0 K, whether or not that survives to this temperature.", "The force constants were fitted to the forces in 178 randomly displaced supercells, with Born charges found by perturbation theory with r²SCAN.", "The strongest bonds set the cubic forces' share, which says little of a loosely held atom.", "The carriers' medians are weighted by the heat that each mode carries, and that of the free path needn't be the product of the other two. These medians follow whichever modes still carry the heat, so more scattering can raise them.", "Branches are counted from the lowest at each wavevector.", "The phonons' mesh has 1,430 wavevectors, and a listed mode's share of the heat is that of all its equivalent wavevectors together. The modes nearest Γ also stand for the longer waves that the mesh misses, so their shares, and those of the lowest frequencies, depend on the mesh. The four-phonon rates are sampled at random, so the lifetime and share of a mode that is scattered mostly that way can be far off.", "Tunnelling between branches is in the conductivity, and is left out of the shares of the heat and of the medians.", "The grains' walls are taken to scatter every phonon. The values by axis within one grain have the bulk crystal's tunnelling.", "Wavevectors q are in the reciprocal axes of the conventional cell.", "The values leave out spin–orbit coupling.", "The remaining notes are on the crystal's structure and ground state.", "r²SCAN puts Cu's and Ag's filled d levels too high, so such a compound's gap is typically 0.6 to 1.1 eV too narrow, and can close."], "caution": "Some of these results are doubtful; see the notes after them.", "structure": {"cell": {"a": 12.124, "b": 5.797, "c": 6.044, "beta": 117.53}, "sites": [["Ag", "4c", 0.143, 0, 0.8735], ["Ga", "4c", 0.1292, 0.4557, 0.3928], ["Te", "2a", 0, 0.703, 0], ["S", "2b", 0, 0.2462, 0.5], ["S", "4c", 0.2492, 0.7123, 0.7033]], "relaxed_in": "r²SCAN", "starting_structure": "a calculated one, made by putting other elements into a structure from the Materials Project or the Crystallography Open Database and relaxing it with the learned potential PET-OMat"}, "values": {"conductivity_W_per_m_K": 0.64, "conductivity_by_axis_W_per_m_K": {"a": 0.67, "b": 0.57, "c": 0.7}, "principal_conductivities_W_per_m_K": [0.57, 0.63, 0.71], "isotopically_pure_conductivity_W_per_m_K": 0.64, "conductivity_in_100_nm_grains_W_per_m_K": 0.55, "conductivity_by_axis_within_one_100_nm_grain_W_per_m_K": {"a": 0.57, "b": 0.51, "c": 0.57}, "frequency_below_which_heat_is_carried_in_100_nm_grains_cm-1": {"50%": 36, "90%": 143}, "percent_of_heat_by_the_lowest_three_branches_in_100_nm_grains": 55, "lattice_thermal_diffusivity_mm2_per_s": 0.39, "isochoric_heat_capacity_MJ_per_m3_K": 1.63, "heat_carriers": {"median_free_path_nm": 6.4, "median_speed_km_per_s": 1.5, "median_lifetime_ps": 4.6, "percent_of_heat_capacity_that_carries_half_the_heat": 1.3}, "frequency_below_which_heat_is_carried_cm-1": {"50%": 32, "90%": 122}, "percent_of_heat_by_frequency_cm-1": {"0 to 25": 37, "25 to 50": 35, "50 to 75": 10, "75 to 100": 4, "100 to 125": 4, "125 to 150": 2, "150 to 175": 1, "175 to 200": 0, "200 to 225": 2, "over 225": 4}, "percent_of_heat_by_branch": {"1": 21, "2": 27, "3": 13, "4": 9, "5": 6, "6": 4, "7 to 24": 21}, "modes_that_carry_the_most_heat": [{"branch": 1, "at": "q = (0, 0, 1/11)", "equivalent_wavevectors": 2, "frequency_cm-1": 10, "speed_km_per_s": 2.2, "lifetime_ps": 88, "percent_of_heat": 5.1}, {"branch": 2, "at": "q = (1/5, 0, −1/11)", "equivalent_wavevectors": 2, "frequency_cm-1": 14, "speed_km_per_s": 2.2, "lifetime_ps": 43, "percent_of_heat": 2.6}, {"branch": 3, "at": "q = (0, 1/13, 0)", "equivalent_wavevectors": 2, "frequency_cm-1": 17, "speed_km_per_s": 3.6, "lifetime_ps": 17, "percent_of_heat": 2.0}, {"branch": 1, "at": "q = (1/5, 1/13, 0)", "equivalent_wavevectors": 4, "frequency_cm-1": 11, "speed_km_per_s": 1.6, "lifetime_ps": 36, "percent_of_heat": 1.8}, {"branch": 2, "at": "q = (0, 1/13, 0)", "equivalent_wavevectors": 2, "frequency_cm-1": 11, "speed_km_per_s": 2.1, "lifetime_ps": 46, "percent_of_heat": 1.8}, {"branch": 2, "at": "q = (0, 1/13, 1/11)", "equivalent_wavevectors": 4, "frequency_cm-1": 14, "speed_km_per_s": 1.9, "lifetime_ps": 22, "percent_of_heat": 1.5}, {"branch": 3, "at": "q = (1/5, 0, 0)", "equivalent_wavevectors": 2, "frequency_cm-1": 22, "speed_km_per_s": 3.1, "lifetime_ps": 12, "percent_of_heat": 1.5}, {"branch": 4, "at": "q = (0, 1/13, 1/11)", "equivalent_wavevectors": 4, "frequency_cm-1": 32, "speed_km_per_s": 3.4, "lifetime_ps": 6.7, "percent_of_heat": 1.4}], "heat_capacity_weighted_anharmonic_linewidth_percent_of_frequency": 4.4, "cubic_forces_at_classical_thermal_displacements_percent_of_harmonic": 22, "four_phonon_percent_of_heat_carrying_phonons_scattering": 23, "tunnelling_percent_of_conductivity": 19}, "ground_state": {"method": "r²SCAN", "program": "dft", "energy_above_hull_meV_per_atom": 25, "magnetic_order": "none"}, "notes_on_the_results": {"notes": ["The direction of the lowest principal value lies along b.", "The conductivity would be 27% higher without four-phonon scattering, and 1% lower in the relaxation-time approximation.", "Our own correction for the longest sound waves, which phono3py's mesh samples poorly, gives 9% of the conductivity.", "Tunnelling isn't calculated again for the mean values without four-phonon scattering, with one isotope of each element and in grains, but is held at 0.12 W/(m K).", "By the fitted force constants, the lowest optical mode at Γ is 24 cm⁻¹, with 74% of its kinetic energy on Ag and 12% on Te; and the lowest mode of the waves that double the cell, at q = (1, 0, 1/2), is 22 cm⁻¹, with 56% of its kinetic energy on Ag and 29% on Te. Under 40 cm⁻¹ the fit can be off by tens of cm⁻¹, and can hide a weak instability.", "At 300 K its phonons are strongly damped. Heat then also shifts their frequencies, which is left out, and can change the value by a third or more.", "A separate calculation of its harmonic spectrum, by frozen waves, found no imaginary mode at its own wavevectors."]}, "run_times": {"this_property": ["Drawing of randomly displaced supercells: 2 s on 4 vCPUs (Intel Xeon).", "r²SCAN single point, 86 runs: from 8 s (40 atoms, 2×2×2 k-mesh) to 29 s (32 atoms, 12 k-points) on 16 vCPUs, summing to 19 min.", "r²SCAN single point, 96 runs: from 16 s (24 atoms, 9 k-points) to 30 s (24 atoms, 18 k-points) on 4 vCPUs (AMD EPYC), summing to 36 min.", "r²SCAN DFPT permittivity and Born charges with their ground state (8 atoms, 120 k-points, 8×8×8 k-mesh for the density and further k-points of its own for the field's response): 1.8 min on 16 vCPUs (AMD EPYC).", "phono3py and FourPhonon, phonon Boltzmann transport with three-phonon scattering and randomly sampled four-phonon processes, after a fit of force constants to given forces (8 atoms, 1,430 three-phonon q-points): 4.9 min on 16 vCPUs (Intel Xeon).", "Together these used 9.2 vCPU-hours."]}}